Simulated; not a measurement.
{"formula": "Ni4Ga3Al", "space_group": "R3", "property": "electric field gradients and quadrupole couplings", "method": {"name": "r²SCAN", "program": "our DFT code", "known_error": "In our tests on 74 crystals, 83 quadrupole couplings of various elements lay typically 10% from the measured ones, and within 25% four times in five, though small ones can be far off."}, "notes": ["The gradients are for atoms at rest. Vzz is the tensor's principal value of largest size. A coupling is the size of eQVzz/h, for the isotope's tabulated quadrupole moment Q (Stone, IAEA, INDC(NDS)-0833, 2021). A site's number counts its element's sites in the structure's order."], "caution": "Some of these results are doubtful; see the notes after them.", "structure": {"cell": {"a": 6.491, "c": 7.992}, "sites": [["Ni", "3a", 0, 0, 0], ["Ni", "9b", 0.0245, 0.7624, 0.4748], ["Ga", "9b", 0.1018, 0.3932, 0.9089], ["Al", "3a", 0, 0, 0.7006]], "relaxed_in": "r²SCAN", "starting_structure": "a calculated one from the Open Quantum Materials Database"}, "values": {"sites": {"Ni1": {"Vzz_1e21_V_per_m2": 0.77, "asymmetry": 0.0, "isotope": "61Ni", "quadrupole_coupling_size_MHz": 3.02, "highest_NQR_line_MHz": 1.51}, "Ni2": {"Vzz_1e21_V_per_m2": 0.53, "asymmetry": 0.07, "isotope": "61Ni", "quadrupole_coupling_size_MHz": 2.1, "highest_NQR_line_MHz": 1.05}, "Ga": {"Vzz_1e21_V_per_m2": -6.13, "asymmetry": 0.15, "isotope": "69Ga", "quadrupole_coupling_size_MHz": 25.3, "highest_NQR_line_MHz": 12.7}, "Al": {"Vzz_1e21_V_per_m2": -2.14, "asymmetry": 0.0, "Vzz_axis": "along c (towards a neighbouring Ni)", "isotope": "27Al", "quadrupole_coupling_size_MHz": 7.57, "highest_NQR_line_MHz": 2.27}}}, "ground_state": {"method": "r²SCAN", "program": "our DFT code", "energy_above_hull_meV_per_atom": 13, "magnetic_order": "none"}, "notes_on_the_results": {"notes": ["By Löwdin's projections, Al's p orbital along the axis of Vzz holds 0.86 electrons, and the two across it 0.74 each on average. These counts move charge from anions to cations, so they compare only between sites with like neighbours, and to about 0.03 electron. In our tests an imbalance of under 0.2 electron followed the gradient poorly.", "The gradient at Ni1 and Ni2 is less sure than the known error says. In our repeats of gradients over 0.3 × 10²¹ V/m² that passed our other checks, our DFT code's and VASP's sizes differed by over a quarter at 17 of 48 sites of Ni and 12 of 44 of Ir, against 4% of all others.", "At Ni1, Ni2 and Ga, a coarser mesh of k-points may change the gradient by up to a quarter, or by 0.04 × 10²¹ V/m² where it is small."]}, "run_times": {"this_property": ["Our DFT code, r²SCAN single point with electric field gradients, 2 runs (8 atoms): 20 s (2,000 k-points) and 49 s (4,394 k-points) on 16 vCPUs (AMD EPYC).", "Our DFT code, r²SCAN single point (8 atoms, 1,024 k-points): 72 s on 4 vCPUs (AMD EPYC).", "Together these used 23 vCPU-minutes."]}}